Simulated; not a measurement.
{"formula": "Y6IrBi2", "space_group": "P-62m", "property": "relaxed structure and formation energy", "method": {"name": "r²SCAN+rVV10", "program": "our DFT code", "known_error": "On compounds with a large volume per atom in our tests, it missed measured formation enthalpies by 0.06 eV per atom and volumes by 1.7% on average. Its competing phases and elements may have used any of our builds. Put on one zero, their energies agreed within 0.13 meV per atom in nine of ten, but about one magnetic run in fifty ended in another state."}, "notes": ["A learned potential took the relaxation's first steps, and DFT finished it. No distortion of lower symmetry was looked for, except any that an order of spins or orbitals brings, so the crystal may be unstable against one.", "The values with spin–orbit coupling rest on a further run, with no atom moved and the spins started along c. All the others leave it out. In our tests on six compounds, our DFT code and VASP differed by 0.01 eV per atom on average in the coupling's effect on the formation energy.", "The hull is built from a list of measured and predicted phases of these elements, in the same method. Most of those were relaxed by a learned potential and then loosely by DFT, which in a few left the potential's cell as it was.", "In our tests the cohesive energies of 22 transition metals missed by 0.4 eV per atom on average, and a compound carries its elements' errors in proportion.", "Without spin–orbit coupling, which lowers free atoms of Tl, Pb, Bi and Po, the cohesive energy is too high.", "The states at the Fermi level are averaged over about 0.1 eV.", "A label such as Y1 counts that element's sites, in the structure's order.", "The formation energy is relative to hcp Y (ferromagnetic in r²SCAN+rVV10, unlike the real metal; the moments lower that metal by about 40 meV per Y atom), fcc Ir and rhombohedral Bi.", "Our list of phases has no other structure of this formula, so none was compared.", "r²SCAN+rVV10 can give a metal moments that are too large, or that the real one lacks, and can choose the wrong order."], "values": {"formation_energy_eV_per_atom": -0.792, "energy_above_hull_meV_per_atom": 18, "cohesive_energy_eV_per_atom": 5.1, "band_gap_eV": 0.0, "states_at_fermi_level_per_eV_per_atom": 0.46, "unenhanced_sommerfeld_coefficient_mJ_per_K2_per_mol_of_atoms": 1.08, "density_g_per_cm3": 7.55, "volume_Å3_per_atom": 27.93, "magnetic_order": "ferromagnetic", "kind_of_order_is_decided_in_this_method": true, "net_moment_μB_per_formula_unit": 3.31, "formation_energy_with_spin_orbit_eV_per_atom": -0.772, "band_gap_with_spin_orbit_eV": 0.0, "states_at_fermi_level_with_spin_orbit_per_eV_per_atom": 0.54, "dimensions_of_bonding": 3, "is_polar": false, "nearest_neighbours_Å": {"Y–Ir": 2.88, "Y–Bi": 3.25}, "neighbours": {"Y1": "1 Ir at 3.29 Å, 4 Bi at 3.30 Å and 6 Y (4 at 3.55 and 2 at 3.71 Å)", "Y2": "2 Ir at 2.88 Å (93° apart), 2 Bi at 3.25 Å and 8 Y (2 at 3.44, 4 at 3.55 and 2 at 3.71 Å)", "Ir": "9 Y (6 at 2.88 and 3 at 3.29 Å) [tricapped trigonal prism]", "Bi": "9 Y (3 at 3.25 and 6 at 3.30 Å)"}, "lowest_mixture_of_other_formulas": [{"formula": "Y5IrBi2", "space_group": "Pnma", "share_of_atoms": 0.889, "formation_energy_eV_per_atom": -0.911, "structure_is_from": "Alexandria"}, {"formula": "Y", "share_of_atoms": 0.111}], "energy_above_that_mixture_meV_per_atom": 18}, "structure": {"cell": {"a": 8.343, "c": 4.17}, "sites": [["Y", "3f", 0.3947, 0, 0], ["Y", "3g", 0.7623, 0, 0.5], ["Ir", "1a", 0, 0, 0], ["Bi", "2d", "1/3", "2/3", 0.5]], "relaxed_in": "r²SCAN+rVV10", "before_relaxation": {"source": "a calculated one from the Alexandria database", "space_group": "P-62m", "cell": {"a": 8.403, "c": 4.18}, "sites": [["Y", "3f", 0.3919, 0, 0], ["Y", "3g", 0.7632, 0, 0.5], ["Ir", "1a", 0, 0, 0], ["Bi", "2d", "1/3", "2/3", 0.5]]}}, "notes_on_the_results": {"notes": ["The relaxed crystal is itself among the listed phases, one built by analogy."]}, "run_times": {"relaxation_and_ground_state": ["The learned potential PET-MAD, first guess at the structure, which DFT may not use (9 atoms): 12 s on 4 vCPUs (AMD EPYC).", "Our DFT code, r²SCAN+rVV10 single point, 4 runs (9 atoms): from 21 s (54 k-points, spin-polarised) to 38 s (300 k-points, spin-polarised, light settings) on 4 vCPUs, summing to 1.9 min.", "Our DFT code, r²SCAN+rVV10 single point, 6 runs (spin-polarised): from 10 s (9 atoms, 360 k-points, light settings) to 67 s (18 atoms, 180 k-points) on 16 vCPUs (AMD EPYC), summing to 3.8 min.", "Our DFT code, r²SCAN+rVV10 relaxation, 2 runs (spin-polarised): 18 s (9 atoms, 225 k-points, 5 steps) and 62 s (18 atoms, 84 k-points, 6 steps) on 16 vCPUs (AMD EPYC).", "Our DFT code, r²SCAN+rVV10 single point, 3 runs (18 atoms, spin-polarised, light settings): from 58 s (5×5×5 k-mesh) to 2.4 min (180 k-points) on 16 vCPUs (AMD EPYC), summing to 4.9 min.", "Our DFT code, r²SCAN+rVV10 single point with band energies (9 atoms, 432 k-points, bands at 98 k-points, spin-polarised): 28 s on 16 vCPUs (AMD EPYC).", "Our DFT code, r²SCAN+rVV10 single point with density of states (9 atoms, 112 k-points, 896-point k-mesh for the density of states, spin-polarised): 17 s on 16 vCPUs (AMD EPYC).", "Our DFT code, r²SCAN+rVV10+SOC single point with density of states (9 atoms, 112 k-points, 896-point k-mesh for the density of states): 42 s on 16 vCPUs (AMD EPYC).", "Together these used 3.2 vCPU-hours."]}}